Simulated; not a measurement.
{"formula": "LaScMnGe2", "space_group": "I-4m2", "property": "relaxed structure and formation energy", "method": {"name": "r²SCAN", "program": "dft", "known_error": "On magnetic metals in our tests, it missed measured formation enthalpies by 0.08 eV per atom and volumes by 2% on average. Its competing phases and elements may have used any of our builds. Put on one zero, their energies agreed within 0.13 meV per atom in nine of ten, but about one magnetic run in fifty ended in another state."}, "notes": ["A learned potential took the relaxation's first steps, and DFT finished it. No distortion of lower symmetry was looked for, except any that an order of spins or orbitals brings, so the crystal may be unstable against one.", "The hull is built from a list of measured and predicted phases of these elements, in the same method. Most of those were relaxed by a learned potential and then loosely by DFT, which in a few left the potential's cell as it was.", "In our tests the cohesive energies of 22 transition metals missed by 0.4 eV per atom on average, and a compound carries its elements' errors in proportion.", "The states at the Fermi level are averaged over about 0.1 eV.", "Our list of phases has no other structure of this formula, so none was compared.", "r²SCAN can give a metal moments that are too large, or that the real one lacks, and can choose the wrong order."], "structure": {"cell": {"a": 4.31, "c": 11.728}, "sites": [["La", "2a", 0, 0, 0], ["Sc", "2c", 0, 0.5, 0.25], ["Mn", "2d", 0, 0.5, 0.75], ["Ge", "4e", 0, 0, 0.3886]], "relaxed_in": "r²SCAN", "before_relaxation": {"source": "a calculated one from the Alexandria database", "space_group": "I-4m2", "cell": {"a": 4.282, "c": 11.612}, "sites": [["La", "2a", 0, 0, 0], ["Sc", "2c", 0, 0.5, 0.25], ["Mn", "2d", 0, 0.5, 0.75], ["Ge", "4e", 0, 0, 0.3879]]}}, "values": {"formation_energy_eV_per_atom": -0.777, "energy_above_hull_meV_per_atom": 33, "cohesive_energy_eV_per_atom": 4.57, "band_gap_eV": 0.0, "states_at_fermi_level_per_eV_per_atom": 0.12, "unenhanced_sommerfeld_coefficient_mJ_per_K2_per_mol_of_atoms": 0.28, "density_g_per_cm3": 5.85, "volume_Å3_per_atom": 21.79, "magnetic_order": "antiferromagnetic", "kind_of_order_is_decided_in_this_method": true, "net_moment_μB_per_formula_unit": 0.0, "dimensions_of_bonding": 3, "is_polar": false, "nearest_neighbours_Å": {"Ge–Ge": 2.61, "Mn–Ge": 2.7, "Sc–Ge": 2.7, "La–Ge": 3.32}, "neighbours": {"La": "8 Ge at 3.32 Å, 4 Sc at 3.64 Å and 4 Mn at 3.64 Å", "Sc": "4 Ge at 2.70 Å, 4 Mn at 3.05 Å and 4 La at 3.64 Å", "Mn": "4 Ge at 2.70 Å, 4 Sc at 3.05 Å and 4 La at 3.64 Å", "Ge": "1 Ge at 2.61 Å, 2 Sc at 2.70 Å, 2 Mn at 2.70 Å and 4 La at 3.32 Å"}, "lowest_mixture_of_other_formulas": [{"formula": "La2Sc3Ge4", "space_group": "Pnma", "share_of_atoms": 0.327, "formation_energy_eV_per_atom": -0.978, "structure_is_by_analogy": true}, {"formula": "LaMn2Ge2", "space_group": "I4/mmm", "share_of_atoms": 0.273, "formation_energy_eV_per_atom": -0.653, "structure_is_from": "the Materials Project"}, {"formula": "ScMnGe", "space_group": "Pnma", "share_of_atoms": 0.273, "formation_energy_eV_per_atom": -0.687, "structure_is_by_analogy": true}, {"formula": "La4Ge3", "space_group": "I-43d", "share_of_atoms": 0.127, "formation_energy_eV_per_atom": -0.974, "structure_is_by_analogy": true}], "energy_above_that_mixture_meV_per_atom": 33}, "notes_on_the_results": {"notes": ["The formation energy is relative to double hcp La, hcp Sc (ferromagnetic in r²SCAN, unlike the real metal; the moments lower that metal by about 40 meV per Sc atom), antiferromagnetic δ-Mn (lower in r²SCAN than its usual form) and diamond Ge.", "It has no gap, as the valence and conduction bands overlap, by at least 0.34 eV."]}, "run_times": {"relaxation_and_ground_state": ["The learned potential PET-OMat, first guess at the structure, which DFT may not use (5 atoms): 7 s on 4 vCPUs (AMD EPYC).", "r²SCAN single point, 8 runs (spin-polarised): from 13 s (5 atoms, 100 k-points) to 39 s (10 atoms, 200 k-points, light settings) on 4 vCPUs, summing to 3.4 min.", "r²SCAN single point (10 atoms, 288 k-points, spin-polarised, light settings): 23 s on 16 vCPUs (Intel Xeon).", "r²SCAN relaxation (5 atoms, 400 k-points, spin-polarised, 5 steps): 45 s on 4 vCPUs (Intel Xeon).", "r²SCAN single point with band energies, 4 runs (10 atoms, 384 k-points, spin-polarised): from 15 s (bands at 13 k-points) to 71 s (bands at 335 k-points) on 16 vCPUs (Intel Xeon), summing to 2.5 min.", "Together these used 63 vCPU-minutes."]}}